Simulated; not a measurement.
{"formula": "BiGaTeO6", "space_group": "P312", "property": "point defect", "of": {"defect": "Ga vacancy"}, "method": {"name": "HSE06 supercell at one k-point, with the atoms held where r²SCAN left them after a search in PBEsol, and corrected for its size", "program": "VASP 6.6.1, with our DFT code for the band gap and the permittivities, and pydefect 0.10.1 for the correction", "known_error": "This sort of defect wasn't checked systematically, but donors' levels deeper than 0.1 eV were 0.3 eV from measured ones on average, and anion vacancies' 0.5 eV; it binds localised holes less deeply than our study in r²SCAN, by up to 2 eV in the widest gaps."}, "notes": ["Charges from +3 to −3 were calculated, in a supercell of 72 atoms whose images lie 10.0 Å apart. There, at one mean-value k-point, away from Γ, VASP relaxed 34 defect structures with PBEsol, and then, with r²SCAN, the best at each charge that the defect held. A relaxation stops, often at its first step in the second functional, once it is predicted to gain under 4 meV more in the first or 8 meV in the second, and that gain is counted. One that runs out of steps may have up to 50 meV left. The size correction (after Kumagai and Oba) uses a static permittivity of 22 to 29 by axis.", "At a charge of −1 or above, the vacancy's holes can bond the anions around it in many ways. So further starting structures brought those anions together, or moved one towards the empty site. The most promising new structures, if any, were also relaxed in r²SCAN, and count where it finds them clearly lower. A still lower one isn't ruled out.", "Only the nearest neighbours are listed, so longer bonds may be left out.", "In such a compound of Bi, HSE06's gap may be too wide as well as too narrow, and the levels' depths err with it.", "The remaining notes are on the crystal's structure and ground state.", "With spin–orbit coupling a gap in r²SCAN is usually too narrow, so it needn't be nearer the real one than the gap without."], "caution": "Some of these results are doubtful; see the notes after them.", "values": {"host_band_gap_eV": 3.58, "stable_charges": [1, 0, -3], "further_charges_may_be_stable": true, "transition_levels": [{"charges": "+1/0", "above_valence_band_eV": 0.3, "below_conduction_band_eV": 3.29}, {"charges": "0/-3", "above_valence_band_eV": 0.66, "below_conduction_band_eV": 2.93}]}, "structure": {"cell": {"a": 5.163, "c": 5.01}, "sites": [["Bi", "1a", 0, 0, 0], ["Ga", "1d", "1/3", "2/3", 0.5], ["Te", "1f", "2/3", "1/3", 0.5], ["O", "6l", 0.3741, 0.0073, 0.2854]], "relaxed_in": "r²SCAN", "starting_structure": "a calculated one from the Open Quantum Materials Database"}, "ground_state": {"method": "r²SCAN", "program": "our DFT code", "energy_above_hull_meV_per_atom": 0, "magnetic_order": "none"}, "notes_on_the_results": {"notes": ["VASP then ran HSE06 on five of the defect's structures and on the perfect cell, with the atoms held. Those are the states that were stable in r²SCAN or might become so, and the hybrid hasn't tested any other charge. The valence-band top is the perfect cell's highest level, moved by r²SCAN's step from its k-point to the true top, and the gap of 3.6 eV is HSE06's by our DFT code. These values leave out spin–orbit coupling, which narrows the ground state's gap by 0.53 eV.", "As the Fermi level rises through the gap, the defect's charge goes from +1 to 0, then −3. (+1/0) lies 0.30 eV above the valence-band top and 3.29 eV below the conduction-band bottom. (0/−3) lies 0.66 eV above the valence-band top and 2.93 eV below the conduction-band bottom. It takes more than one electron at once (negative U), and there the charge −1 lies 0.09 eV higher and −2 lies 0.49 eV higher.", "Counting from the valence-band top, the study from r²SCAN's energies, in the same gap, has (+1/0) at 0.21 eV; (0/−2) at 0.58 eV; (−2/−3) at 0.61 eV. That study's energy at a charge of −2 isn't plain r²SCAN's, whose self-interaction tends to spread a carrier. The trapped hole's energy is taken from its orbital, as calculated in the same structure without that carrier.", "At a charge of −3, its 6 nearest O (at first 1.98 Å away) move about 0.15 Å outwards. At a charge of 0, with one unpaired electron and 94% of the atoms' spin on two O, its 6 nearest O (at first 1.98 Å away) move by up to 0.3 Å outwards and 0.4 Å inwards, and two O have formed a bond of 1.31 Å. At a charge of +1, one O atom nearby moves 1.8 Å, into the empty site, and then has 2 O at 1.42 to 1.51 Å.", "At a charge of +1, HSE06 leaves a force of 1.4 eV/Å, net of any in the perfect cell, on an atom, so that state might gain up to some tenths of an eV by relaxing. With self-interaction taken out, the study in r²SCAN traps a hole 0.61 eV from the valence-band top, at a charge of −2. Methods can differ by half an eV or more on such a carrier, even on one structure.", "The study in r²SCAN has these doubts, which the hybrid hasn't tested. With the Fermi level at the valence-band top, Te on Ga's site and a distant vacancy of Te together cost 1.5 eV less, so there this vacancy may turn into such a pair.", "The remaining notes are on the crystal's structure and ground state.", "Without spin–orbit coupling, a wide gap in r²SCAN of an oxide of Bi is typically within about 10% of the measured edge of absorption."]}, "run_times": {"this_property": ["Our DFT code, r²SCAN single point (9 atoms, 96 k-points): 7 s on 4 vCPUs (AMD EPYC).", "Our DFT code, HSE06 single point with band energies (9 atoms, 96 k-points, bands at 3 k-points): 39 s on 16 vCPUs (AMD EPYC).", "Our DFT code, r²SCAN single point with band energies (9 atoms, 6×6×6 k-mesh, bands at 4 k-points): 10 s on 4 vCPUs (AMD EPYC).", "Our DFT code, r²SCAN DFPT Γ-point phonons, permittivity and Born charges with their ground state (9 atoms, 96 k-points, further k-points of its own for the field's response): 17 s on 16 vCPUs (AMD EPYC).", "pydefect, finite-size charge corrections, 49 runs: 2 to 5 s each on 4 vCPUs, summing to 2.1 min.", "Its runs, timed or not, include those on the perfect crystal, and the semilocal search for the defect's structures."]}}